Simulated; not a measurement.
{"formula": "Ti6Ga3Al", "space_group": "P2_1/m", "property": "Bader charges", "method": {"name": "r²SCAN, with Bader's analysis of the density", "program": "our DFT code", "known_error": "In our tests on over 100 crystals, our DFT code's and VASP's mean charges of an element differed by 0.01 e in the median, and by about 0.3 e at most, in perchlorates, where our DFT code's match a calculation with all the electrons."}, "notes": ["Sites are numbered by element in the order of the structure's list, and are given only where an element's atoms differ by 0.05 e or more.", "A Bader charge is not an oxidation state: in a salt it's usually smaller, and in an alloy it also counts how the atoms share the space.", "Our own script averages the atoms' charges, and gives any maximum of the density on a bond between two like atoms of a non-metal or metalloid to those atoms.", "Electrons between the atoms, as in an electride, count as an atom's unless the density has a maximum there.", "The remaining notes are on the crystal's structure and ground state.", "r²SCAN can give a metal moments that are too large, or that the real one lacks, and can choose the wrong order."], "values": {"mean_charges_e": {"Ti": 0.81, "Ga": -1.32, "Al": -0.9}, "charges_of_unlike_sites_e": {"Ti1": 0.95, "Ti2": 0.77, "Ti3": 0.68, "Ti4": 0.84, "Ti5": 0.78, "Ti6": 0.86, "Ga1": -1.26, "Ga2": -1.5, "Ga3": -1.21}, "mean_basin_volumes_Å3": {"Ti": 13.0, "Ga": 20.9, "Al": 20.1}}, "structure": {"cell": {"a": 7.746, "b": 4.527, "c": 9.606, "beta": 107.55}, "sites": [["Ti", "2e", 0.0396, 0.25, 0.4173], ["Ti", "2e", 0.2474, 0.25, 0.0059], ["Ti", "2e", 0.3536, 0.25, 0.2974], ["Ti", "2e", 0.417, 0.25, 0.6004], ["Ti", "2e", 0.6587, 0.25, 0.2108], ["Ti", "2e", 0.8565, 0.25, 0.8216], ["Ga", "2e", 0.1386, 0.25, 0.7116], ["Ga", "2e", 0.7262, 0.25, 0.5276], ["Ga", "2e", 0.962, 0.25, 0.1207], ["Al", "2e", 0.548, 0.25, 0.8933]], "relaxed_in": "r²SCAN", "starting_structure": "a calculated one from the Alexandria database"}, "ground_state": {"method": "r²SCAN", "program": "our DFT code", "energy_above_hull_meV_per_atom": 85, "magnetic_order": "ferrimagnetic"}, "run_times": {"this_property": ["Our DFT code, r²SCAN single point with Bader charges (20 atoms, 280 k-points, spin-polarised): 2.4 min on 16 vCPUs (Intel Xeon)."]}}